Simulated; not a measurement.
{"formula": "KCO", "space_group": "I4/mmm", "property": "orbital make-up of the electronic states", "method": {"name": "r²SCAN, with Löwdin's projections of the states", "program": "our DFT code", "known_error": "In our tests on 61 crystals, our DFT code and VASP agreed within 0.05 eV on a centre and 1 point on a share nine times in ten, but another choice of orbitals often changes a share by 10 to 60% of itself, and typically moves a centre by 0.1 eV, or by 0.3 for an early metal's d and 0.7 for a metal's p."}, "notes": ["Our DFT code projects the states on free atoms' orbitals, made orthogonal by Löwdin's method, and our own script averages over energy, so counts and shares are approximate.", "A shell's centre is the mean energy of the middle 80% of its filled states, over all its element's atoms, and its marks are the means around their 10% and 90% points. Its count includes its share of the bonds, so a formally empty shell has one too.", "What a shell has below the lowest energy that is counted, as in the 2s bands of N, O and F, is left out, so its count can be short.", "Energies are from the valence-band top, and states are counted down to −12 eV, or −17 for K 3p. A shell may have gaps between its marks, so its centre is a mean and needn't be a level. Weight in a distant band can pull a mark far out, and the centre too.", "The shares of the highest filled and the lowest empty state are means over any states that are degenerate with them. Those within 0.3 eV can differ, since a flatter band nearby can outweigh that state.", "The remaining notes are on the crystal's structure and ground state.", "The gap in r²SCAN is typically 20 to 30% too narrow, by our tests."], "caution": "Some of these results are doubtful; see the notes after them.", "values": {"filled_shells": {"K 3p": {"electrons_per_atom": 6.0, "centre_eV": -13.75, "lower_mark_eV": -13.9, "upper_mark_eV": -13.6}, "C 2p": {"electrons_per_atom": 2.5, "centre_eV": -3.88, "lower_mark_eV": -6.6, "upper_mark_eV": -0.2}, "O 2p": {"electrons_per_atom": 4.8, "centre_eV": -4.79, "lower_mark_eV": -7.7, "upper_mark_eV": -0.4}}, "shares_within_0.3_eV_of_the_valence_band_top_percent": {"O 2p": 50, "C 2p": 47, "the rest": 3}, "shares_within_0.3_eV_of_the_conduction_band_bottom_percent": {"C 2p": 2, "the rest": 97}, "shares_of_the_highest_filled_state_percent": {"O 2p": 49, "C 2p": 49, "the rest": 2}, "shares_of_the_lowest_empty_state_percent": {"C 2p": 2, "the rest": 98}}, "structure": {"cell": {"a": 3.914, "c": 12.677}, "sites": [["K", "4e", 0, 0, 0.1416], ["C", "4e", 0, 0, 0.4515], ["O", "4e", 0, 0, 0.3492]], "relaxed_in": "r²SCAN", "starting_structure": "a calculated one from the Materials Cloud three-dimensional crystals database, as copied in the data set Massive Atomic Diversity"}, "ground_state": {"method": "r²SCAN", "program": "our DFT code", "energy_above_hull_meV_per_atom": 357, "magnetic_order": "none"}, "notes_on_the_results": {"notes": ["The highest energy at which K 3p holds most of the states is −13.59 eV, and the next band begins 5.60 eV above that.", "The rest of the states lies in shells that aren't named, such as most elements' outer s, or in no orbital, as between the atoms. At the conduction-band bottom it is so large that the named shells are a poor description. Most metals' empty p shells aren't projected on, so their neighbours' counts and shares take in part of that weight."]}, "run_times": {"this_property": ["Our DFT code, r²SCAN single point with density of states (6 atoms, 7×7×7 k-mesh, 15×15×15 k-mesh for the density of states): 16 s on 4 vCPUs (AMD EPYC)."]}}